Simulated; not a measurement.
{"formula": "P2TeS6", "space_group": "R3", "property": "refractive index and optical absorption", "method": {"name": "r²SCAN+rVV10 by independent particles, moved to HSE06's gap, without excitons, local fields, phonons or spin–orbit coupling", "program": "dft", "known_error": "In our tests on 54 crystals with direct gaps over 1.2 eV, it missed the refractive index measured below the gap by 3% on average, while Abbe numbers were about a quarter too high, and absorption near the edge was often only half the measured."}, "notes": ["Local fields would lower the index and the absorption most for light polarised perpendicular to its layers. In our tests on four layered semiconductors, that index less the one within the layers was 0.2 to 0.6 too high, so a large birefringence may be half the real one, and a small one many times too small or of the wrong sign. If p, d or f levels of Te form a band edge, spin–orbit coupling mixes them, which can brighten a weak or forbidden transition, though not one that parity forbids.", "The onsets share the error of HSE06's gap. In our tests on 150 semiconductors to which it gave 1 to 4 eV, HSE06 missed the measured gap by 0.3 eV on average, and was up to about 1 eV too narrow in ionic ones.", "Coordinates of k are in the reciprocal axes of the conventional cell.", "The remaining notes are on the crystal's structure and ground state.", "The gap in r²SCAN+rVV10 is typically 20 to 30% too narrow, by our tests.", "With spin–orbit coupling a gap in r²SCAN+rVV10 is usually too narrow, so it needn't be nearer the real one than the gap without."], "caution": "Some of these results are doubtful; see the notes after them.", "values": {"refractive_index_at_long_wavelengths": 3.0, "electronic_permittivity": 9.01, "refractive_index_at_589_nm": 3.66, "refractive_index_at_589_nm_by_polarisation": {"across c": 3.89, "along c": 3.16}, "birefringence_at_long_wavelengths": 0.378, "birefringence_at_589_nm": 0.728, "abbe_number": null, "onset_of_direct_absorption_at_1_per_μm_eV": 2.4, "onset_above_band_gap_eV": 0.41, "onset_of_direct_absorption_at_10_per_μm_eV": 2.4, "direct_absorption_at_589_nm_per_μm": 0, "efficiency_of_an_ideal_solar_cell_0.5_μm_thick_by_direct_absorption_percent": 11.6}, "structure": {"cell": {"a": 6.141, "c": 19.541}, "sites": [["P", "3a", 0, 0, 0], ["P", "3a", 0, 0, 0.1136], ["Te", "3a", 0, 0, 0.3896], ["S", "9b", 0, 0.6828, 0.1427], ["S", "9b", -0.0084, 0.3126, 0.9712]], "relaxed_in": "r²SCAN+rVV10", "starting_structure": "a guess, made by putting other elements into another crystal's structure, and relaxing or resizing it with learned potentials"}, "ground_state": {"method": "r²SCAN+rVV10", "program": "dft", "energy_above_hull_meV_per_atom": 0, "magnetic_order": "none"}, "notes_on_the_results": {"notes": ["Every transition is moved up by 0.43 eV, which makes the least direct gap 2.40 eV, as in HSE06. The band gap in HSE06 is 1.99 eV, and without phonons nothing is absorbed between the two.", "The transition across r²SCAN+rVV10's least direct gap, at a point near k = (0.05, 0.22, 0.95), is weak: its Kane energy 2|p|²/m is 0.71 eV, as a mean over polarisations (1.0 across c and 0.09 along c). The first transition at that point whose mean Kane energy is 1 eV or more lies 0.48 eV higher. But absorption is strong just above that gap, so the transition across the least direct gap doesn't describe the edge.", "Up to 9 eV, the mean ε₂, smoothed, has peaks of 17 at 3.4 eV, 9.8 at 4.2 eV and 5.7 at 7.5 eV.", "The mean index rises by 0.5404 from 656 to 486 nm, for an Abbe number of 4.9, which doesn't count, since the crystal absorbs at or near those wavelengths.", "Sunlight (AM1.5G) offers 14.8 mA/cm² above the band gap of 1.99 eV, of which a film 500 nm thick on a mirror, with no reflection at its front, absorbs 7.5 by direct transitions. With only the radiative loss of a perfect absorber with that gap, a film's efficiency would be 11.6%. With so indirect a gap a real film also absorbs with a phonon's help, as silicon does, and could be far more efficient.", "Spin–orbit coupling, which is left out, narrows the least direct gap by 0.25 eV, and may move the onsets by as much."]}, "run_times": {"this_property": ["HSE06 single point with band energies (9 atoms, 4×4×4 k-mesh, bands at 3 k-points): 25 s on 16 vCPUs (AMD EPYC).", "r²SCAN+rVV10 single point with independent-particle optics, 2 runs (9 atoms, 98 k-points): 85 s (1 k-point for the optics, 16 empty bands) and 9.6 min (40 empty bands) on 4 vCPUs (Intel Xeon).", "Together these used 51 vCPU-minutes."]}}